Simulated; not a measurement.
{"formula": "Sr2TaO3N", "space_group": "Cmcm", "property": "large polarons", "method": {"name": "r²SCAN, by Fröhlich's model and Feynman's solution of it, from the band masses, the Born charges and the vibrations at Γ", "program": "dft", "known_error": "In our tests on six simple semiconductors and halides, the electrons' coupling lay within 20% of the value that follows from measurements in five (listed by Devreese, arXiv:cond-mat/0004497) and was half of it in CuCl (whose measured phonon we took from memory), and holes, edges of d or f bands and compounds of Pb, Bi or Po weren't tested."}, "notes": ["Spin–orbit coupling is left out. Where an edge is made of the levels of Ta, other than s levels, it can change that carrier's mass severalfold, and the other values change with the mass.", "Masses are in electron masses, at the polar phonons' energy from each band edge, and α is the Fröhlich coupling. The model leaves out short-range forces, which can trap a carrier whatever its α.", "Here k is in the reciprocal vectors of the cell that is given.", "The remaining notes are on the crystal's structure and ground state.", "The gap in r²SCAN is typically 20 to 30% too narrow, by our tests."], "caution": "Some of these results are doubtful; see the notes after them.", "structure": {"cell": {"a": 12.502, "b": 5.778, "c": 5.718}, "sites": [["Sr", "8g", 0.1444, 0.2299, 0.25], ["Ta", "4c", 0, 0.7319, 0.25], ["O", "4a", 0, 0, 0], ["O", "8g", 0.1604, 0.775, 0.25], ["N", "4b", 0, 0.5, 0]], "relaxed_in": "r²SCAN", "starting_structure": "a calculated one from the Open Quantum Materials Database"}, "values": {"electron_frohlich_coupling": null, "electron_polaron_binding_meV": null, "electron_polaron_mass_m_e": null, "hole_frohlich_coupling": null, "hole_polaron_binding_meV": null, "hole_polaron_mass_m_e": null, "mean_longitudinal_polar_phonon_meV": null}, "ground_state": {"method": "r²SCAN", "program": "dft", "energy_above_hull_meV_per_atom": 0, "magnetic_order": "none"}, "notes_on_the_results": {"notes": ["A vibration at Γ is imaginary, at 62i cm⁻¹, so the crystal would distort. That vibration's kinetic energy is 68% O and 23% Sr.", "ε∞ is 5.05. What follows is for the undistorted crystal, and leaves out any vibration that stays imaginary with the long wave's own field. By the others, 1/ε∞ − 1/ε₀, as a mean over directions, is 0.181. The longitudinal polar modes that screen most lie between 34 and 105 meV. One mean stands for them only roughly. Of all this, only ε∞ counts as a value.", "Electrons, at the zone-boundary point k = (1, 0, 0): the conductivity mass is 0.34, and α uses ⟨√m⟩² = 0.44. Summed over the polar modes, α is 1.81, and with a mean phonon of 66 meV the length √(ħ/2mω) is 11.4 Å. The polaron is bound by 122 meV, and its mass is 0.56. With the band's anisotropy, the coupling is taken to add to the polaron's mass as α = 2.58 would in a round band. By direction and band, the masses run from about 0.18 to 5.0 or more, so one mass stands for them only roughly. At 0.50 Å⁻¹ from this edge the band is still within 0.01 eV of it, where even the heaviest fitted mass would put it 0.19 eV away. So the band is flatter along that way than the model takes it to be, or has another valley there, and these carriers' values are rough. None of these numbers for the electrons counts as a value, since the crystal would distort.", "Holes, at Γ: the conductivity mass is 0.53, and α uses ⟨√m⟩² = 0.76. Summed over the polar modes, α is 2.37, and with a mean phonon of 66 meV the length √(ħ/2mω) is 8.7 Å. The polaron is bound by 161 meV, and its mass is 1.2. With the band's anisotropy, the coupling is taken to add to the polaron's mass as α = 3.58 would in a round band. By direction and band, the masses run from about 0.23 to 8.7 or more, so one mass stands for them only roughly. At 0.50 Å⁻¹ from this edge the band is still within 0.01 eV of it, where even the heaviest fitted mass would put it 0.11 eV away. So the band is flatter along that way than the model takes it to be, or has another valley there, and these carriers' values are rough. None of these numbers for the holes counts as a value, since the crystal would distort.", "With so narrow a calculated gap, ε∞ and a light band's mass can be far off, and the polarons' values with them."]}, "run_times": {"this_property": ["r²SCAN DFPT Γ-point phonons, permittivity and Born charges with their ground state (14 atoms, 120 k-points, further k-points of its own for the field's response): 56 s on 16 vCPUs (AMD EPYC).", "r²SCAN single point with band energies, 2 runs (14 atoms, 48 k-points, bands at 56 k-points): 14 s each on 4 vCPUs (AMD EPYC).", "Together these used 17 vCPU-minutes."]}}